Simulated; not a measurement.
{"formula": "La2Rh4Ga3Ge", "space_group": "P-4m2", "property": "orbital make-up of the electronic states", "method": {"name": "r²SCAN, with Löwdin's projections of the states", "program": "our DFT code", "known_error": "In our tests on 61 crystals, our DFT code and VASP agreed within 0.05 eV on a centre and 1 point on a share nine times in ten, but another choice of orbitals often changes a share by 10 to 60% of itself, and typically moves a centre by 0.1 eV, or by 0.3 for an early metal's d and 0.7 for a metal's p."}, "notes": ["Our DFT code projects the states on free atoms' orbitals, made orthogonal by Löwdin's method, and our own script averages over energy, so counts and shares are approximate.", "A shell's centre is the mean energy of the middle 80% of its filled states, over all its element's atoms, and its marks are the means around their 10% and 90% points. Its count includes its share of the bonds, so a formally empty shell has one too.", "Energies are from the Fermi level, and states are counted down to −12 eV, or −17 for La 5d, Ga 4s, Ga 4p, Ge 4s and Ge 4p. A shell may have gaps between its marks, so its centre is a mean and needn't be a level. Weight in a distant band can pull a mark far out, and the centre too.", "Densities of states are of both spins, and are converged to about 5%, except beside narrow peaks and in dips. Those at the Fermi level are averaged over about 0.1 eV, so beside a steep edge they take in its tail.", "The rest of the states lies in shells that aren't named, such as most elements' outer s, or in no orbital, as between the atoms. Most metals' empty p shells aren't projected on, so their neighbours' counts and shares take in part of that weight.", "The d shell of La is wide enough to take in part of the neighbours' states, so its weight in the filled states and at the Fermi level can be too high.", "The f shell of La is empty in the free atom, so its count is mixed in from other states, and its weight in the filled states and at the Fermi level depends much on the projection."], "structure": {"cell": {"a": 4.369, "c": 9.844}, "sites": [["La", "2g", 0, 0.5, 0.242], ["Rh", "1a", 0, 0, 0], ["Rh", "1b", 0.5, 0.5, 0], ["Rh", "2g", 0, 0.5, 0.623], ["Ga", "1c", 0.5, 0.5, 0.5], ["Ga", "2g", 0, 0.5, 0.877], ["Ge", "1d", 0, 0, 0.5]], "relaxed_in": "r²SCAN", "starting_structure": "a calculated one from the Alexandria database"}, "values": {"filled_shells": {"La 5d": {"electrons_per_atom": 2.0, "centre_eV": -2.72, "lower_mark_eV": -7.0, "upper_mark_eV": -0.3}, "La 4f": {"electrons_per_atom": 0.2, "centre_eV": -1.79, "lower_mark_eV": -4.5, "upper_mark_eV": -0.2}, "Rh 4d": {"electrons_per_atom": 8.4, "centre_eV": -2.48, "lower_mark_eV": -4.2, "upper_mark_eV": -1.3}, "Ga 4s": {"electrons_per_atom": 1.1, "centre_eV": -6.81, "lower_mark_eV": -7.8, "upper_mark_eV": -2.9}, "Ga 4p": {"electrons_per_atom": 2.0, "centre_eV": -2.84, "lower_mark_eV": -5.5, "upper_mark_eV": -0.5}, "Ge 4s": {"electrons_per_atom": 1.3, "centre_eV": -8.99, "lower_mark_eV": -10.0, "upper_mark_eV": -4.1}, "Ge 4p": {"electrons_per_atom": 2.6, "centre_eV": -3.31, "lower_mark_eV": -6.1, "upper_mark_eV": -0.5}}, "states_at_the_fermi_level_per_eV_per_atom": 0.54, "mean_states_per_eV_per_atom_in_ranges_from_the_fermi_level": {"−1.5 to 0 eV": 0.58, "−0.3 to 0 eV": 0.64, "0 to 0.3 eV": 0.48, "0 to 1.5 eV": 0.56}, "shares_at_the_fermi_level_percent": {"Rh 4d": 33, "La 5d": 23, "Ga 4p": 20, "Ge 4p": 13, "La 4f": 3, "Ga 4s": 2, "Ge 4s": 1, "the rest": 5}, "states_at_the_fermi_level_per_eV_per_atom_of_its_element": {"La 5d": 0.62, "La 4f": 0.09, "Rh 4d": 0.45, "Ga 4s": 0.044, "Ga 4p": 0.36, "Ge 4s": 0.034, "Ge 4p": 0.72}}, "ground_state": {"method": "r²SCAN", "program": "our DFT code", "energy_above_hull_meV_per_atom": 37, "magnetic_order": "none"}, "notes_on_the_results": {"notes": ["Within 1.5 eV of the Fermi level the density of states, per eV and atom and averaged over about 0.1 eV, is highest (0.98) at the lower end of that range. Within 1.5 eV of the Fermi level it is lowest (0.38) at −0.90 eV."]}, "run_times": {"this_property": ["Our DFT code, r²SCAN single point with density of states (10 atoms, 256 k-points, 1,575-point k-mesh for the density of states): 31 s on 16 vCPUs (AMD EPYC)."]}}